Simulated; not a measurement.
{"formula": "Y2Fe3Ga9", "space_group": "Cmcm", "property": "Bader charges", "method": {"name": "r²SCAN, with Bader's analysis of the density", "program": "our DFT code", "known_error": "In our tests on over 100 crystals, our DFT code's and VASP's mean charges of an element differed by 0.01 e in the median, and by about 0.3 e at most, in perchlorates, where our DFT code's match a calculation with all the electrons."}, "notes": ["Sites are numbered by element in the order of the structure's list, and are given only where an element's atoms differ by 0.05 e or more.", "A Bader charge is not an oxidation state: in a salt it's usually smaller, and in an alloy it also counts how the atoms share the space.", "Our own script averages the atoms' charges, and gives any maximum of the density on a bond between two like atoms of a non-metal or metalloid to those atoms.", "Electrons between the atoms, as in an electride, count as an atom's unless the density has a maximum there.", "The remaining notes are on the crystal's structure and ground state.", "r²SCAN puts the magnetic metals Cr, Fe and Co too low in energy beside many of their compounds, so one that has been made can seem unstable, most of all where that element is among its competing phases.", "r²SCAN can give a metal moments that are too large, or that the real one lacks, and can choose the wrong order."], "structure": {"cell": {"a": 12.45, "b": 7.529, "c": 9.674}, "sites": [["Y", "8g", 0.1602, 0.1571, 0.25], ["Fe", "4a", 0, 0, 0], ["Fe", "8e", 0.3243, 0, 0], ["Ga", "4c", 0, 0.8633, 0.25], ["Ga", "8f", 0, 0.3397, 0.0627], ["Ga", "8g", 0.108, 0.5545, 0.25], ["Ga", "16h", 0.1648, 0.1782, 0.5721]], "relaxed_in": "r²SCAN", "starting_structure": "a guess, made by putting other elements into another crystal's structure, and relaxing or resizing it with learned potentials"}, "values": {"mean_charges_e": {"Y": 1.59, "Fe": -0.18, "Ga": -0.29}, "charges_of_unlike_sites_e": {"Ga1": -0.33, "Ga2": -0.26, "Ga3": -0.26, "Ga4": -0.32}, "mean_basin_volumes_Å3": {"Y": 15.3, "Fe": 14.3, "Ga": 17.0}}, "ground_state": {"method": "r²SCAN", "program": "our DFT code", "energy_above_hull_meV_per_atom": 50, "magnetic_order": "antiferromagnetic"}, "run_times": {"this_property": ["Our DFT code, r²SCAN single point with Bader charges (56 atoms, 96 k-points, spin-polarised): 3.3 min on 16 vCPUs (AMD EPYC)."]}}